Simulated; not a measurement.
{"formula": "Ba6Sn7S20", "space_group": "C2/c", "property": "Bader charges", "method": {"name": "r²SCAN+rVV10, with Bader's analysis of the density", "program": "our DFT code", "known_error": "In our tests on over 100 crystals, our DFT code's and VASP's mean charges of an element differed by 0.01 e in the median, and by about 0.3 e at most, in perchlorates, where our DFT code's match a calculation with all the electrons."}, "notes": ["Sites are numbered by element in the order of the structure's list, and are given only where an element's atoms differ by 0.05 e or more.", "A Bader charge is not an oxidation state: in a salt it's usually smaller, and in an alloy it also counts how the atoms share the space.", "Our own script averages the atoms' charges, and gives any maximum of the density on a bond between two like atoms of a non-metal or metalloid to those atoms.", "The values leave out spin–orbit coupling.", "The remaining notes are on the crystal's structure and ground state.", "The gap in r²SCAN+rVV10 is typically 20 to 30% too narrow, by our tests."], "structure": {"cell": {"a": 24.554, "b": 6.366, "c": 23.123, "beta": 89.57}, "sites": [["Ba", "8f", 0.0366, 0.2407, 0.4241], ["Ba", "8f", 0.1557, 0.1991, 0.2005], ["Ba", "8f", 0.236, 0.1833, 0.3983], ["Sn", "4e", 0, 0.6539, 0.25], ["Sn", "8f", 0.088, 0.3975, 0.5978], ["Sn", "8f", 0.1427, 0.2636, 0.823], ["Sn", "8f", 0.1737, 0.298, 0.9989], ["S", "8f", 0.0081, 0.2567, 0.5573], ["S", "8f", 0.0344, 0.406, 0.1819], ["S", "8f", 0.0623, 0.0779, 0.7866], ["S", "8f", 0.0981, 0.2262, 0.0709], ["S", "8f", 0.1292, 0.1075, 0.9209], ["S", "8f", 0.1341, 0.3714, 0.3302], ["S", "8f", 0.1538, 0.2914, 0.6669], ["S", "8f", 0.1587, 0.3294, 0.506], ["S", "8f", 0.222, 0.1011, 0.7857], ["S", "8f", 0.2395, 0.1723, 0.07]], "relaxed_in": "r²SCAN+rVV10", "starting_structure": "a measured one from the Crystallography Open Database"}, "values": {"mean_charges_e": {"Ba": 1.53, "Sn": 1.6, "S": -1.02}, "charges_of_unlike_sites_e": {"Sn1": 1.6, "Sn2": 1.58, "Sn3": 1.58, "Sn4": 1.65, "S1": -1.04, "S2": -0.99, "S3": -0.89, "S4": -1.0, "S5": -0.98, "S6": -1.07, "S7": -1.07, "S8": -1.06, "S9": -1.04, "S10": -1.05}, "mean_basin_volumes_Å3": {"Ba": 26.9, "Sn": 17.3, "S": 31.0}}, "ground_state": {"method": "r²SCAN+rVV10", "program": "our DFT code", "energy_above_hull_meV_per_atom": 18, "magnetic_order": "none"}, "run_times": {"this_property": ["Our DFT code, r²SCAN+rVV10 single point with Bader charges (66 atoms, 24 k-points): 98 s on 16 vCPUs (AMD EPYC)."]}}